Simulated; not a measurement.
{"material": "amorphous Nb₀.₇Zr₀.₃O₂.₃₅ on GaN", "family": "amorphous insulators on GaN and silicon carbide", "design": {"channel": "GaN", "host": "Nb", "guest": "Zr", "share": 0.3, "nitrogen": 0}, "what": "one periodic stack of amorphous Nb₀.₇Zr₀.₃O₂.₃₅ and GaN(0001), with two interfaces", "formula": "Ga120Nb22Zr9H18N120O82", "method": "Quenched from the melt with the learned potential PET-MAD, and partly relaxed in r²SCAN with the channel's inner planes held. The barriers use this stack's line-up, HSE06 edges for the channel, and dielectric-dependent PBE0 edges for the vibrating glass. The channel is two mirrored halves, whose backs are capped with hydrogen and face each other across a gap.", "check_against_measurements": {"summary": "Barriers for holes were compared with 18 photoemission values from three groups, mostly of simple oxides on GaN. A change of insulator within one group's values was 0.63 eV off, against 1.03 eV for predicting no change, but among the metal oxides alone it was hardly better than predicting no change. Barriers for electrons failed the same check (1.6 eV off, no better than no change), and oxynitrides, the interface's own dipole and the other properties are unchecked.", "properties": {"barrier for holes": {"bar": "missed, with an error in a change of 0.63 eV, where 0.5 was allowed and predicting no change gives 1.03", "least_change_taken_as_resolved": "0.65 eV"}}, "failed": {"barrier for electrons": "an error in a change of 1.63 eV, against a bar of 0.50 and 1.60 for predicting no change"}}, "known_limit": "Against 12 measured cases on GaN and SiC, ten of this method's conduction edges were within about 0.8 eV, as often high as low. MgO's was about 3 eV too low, and that of an oxide of Al and Ti 1.5 eV too high. So a change in the barrier for electrons between insulators was no better than predicting none.", "caveats": ["By our own rule, a cell is partly crystallised if its cations' strongest Bragg peak is over half a perfect crystal's. Glassy ones have 0.15 to 0.4 of it, and some lie between.", "The hybrid's gaps of these glasses can miss those of real films by about 2 eV either way. Silica's is 9.9 eV against a measured 8.9 (Afanas'ev and Stesmans, 2000), and MgO's barriers on GaN are 2.3 eV for holes and 0.1 for electrons, against a measured 1.2 and 2.8 (Supardan and colleagues, 2019)."], "quench_ps": 13.8, "partly_crystallised": false, "strongest_bragg_peak_of_the_cations": 0.366, "barriers_ev": {"electrons": 0.971, "holes": 1.19}, "r2scan_gap_at_one_k_point_ev": 2.018, "largest_force_left_ev_angstrom": 0.114, "structure_from_learned_potential": {"lattice_angstrom": [[9.567, 5.524, 0.0], [-9.567, 5.524, 0.0], [0.0, 0.0, 51.69]], "sites_fractional": [["Ga", 0.0073, 0.4976, 0.5443], ["Ga", 0.1652, 0.8333, 0.5424], ["Ga", 0.9958, 0.0004, 0.5415], ["Ga", 0.1702, 0.3338, 0.5431], ["Ga", 0.3378, 0.6728, 0.5395], ["Ga", 0.3253, 0.1621, 0.5434], ["Ga", 0.4982, 0.4985, 0.5367], ["Ga", 0.6618, 0.8358, 0.5436], ["Ga", 0.4971, 0.9995, 0.5427], ["Ga", 0.6651, 0.3396, 0.5441], ["Ga", 0.8315, 0.6652, 0.5411], ["Ga", 0.8297, 0.1698, 0.5454], ["N", 0.1659, 0.6673, 0.5303], ["N", 0.3293, 0.9999, 0.5304], ["N", 0.1631, 0.1664, 0.5299], ["N", 0.3325, 0.5005, 0.5291], ["N", 0.5008, 0.8374, 0.5282], ["N", 0.4935, 0.3284, 0.5302], ["N", 0.6648, 0.6672, 0.5301], ["N", 0.8296, 0.0033, 0.5313], ["N", 0.6643, 0.1719, 0.5317], ["N", 0.8393, 0.5, 0.5313], ["N", 0.9976, 0.8335, 0.5297], ["N", 0.0009, 0.3296, 0.531], ["Ga", 0.1655, 0.6665, 0.4925], ["Ga", 0.3329, 0.9998, 0.4928], ["Ga", 0.1664, 0.1669, 0.4925], ["Ga", 0.3317, 0.4995, 0.4914], ["Ga", 0.5008, 0.8345, 0.4917], ["Ga", 0.4991, 0.3307, 0.4921], ["Ga", 0.6677, 0.6687, 0.4919], ["Ga", 0.8326, 0.0012, 0.4932], ["Ga", 0.6667, 0.1672, 0.4935], ["Ga", 0.8347, 0.4994, 0.4931], ["Ga", 0.0004, 0.8339, 0.4923], ["Ga", 0.9996, 0.3322, 0.4932], ["N", 0.0, 0.5, 0.4802], ["N", 0.1667, 0.8333, 0.4802], ["N", 0.0, 0.0, 0.4802], ["N", 0.1667, 0.3333, 0.4802], ["N", 0.3333, 0.6667, 0.4802], ["N", 0.3333, 0.1667, 0.4802], ["N", 0.5, 0.5, 0.4802], ["N", 0.6667, 0.8333, 0.4802], ["N", 0.5, 0.0, 0.4802], ["N", 0.6667, 0.3333, 0.4802], ["N", 0.8333, 0.6667, 0.4802], ["N", 0.8333, 0.1667, 0.4802], ["Ga", 0.0, 0.5, 0.4423], ["Ga", 0.1667, 0.8333, 0.4423], ["Ga", 0.0, 0.0, 0.4423], ["Ga", 0.1667, 0.3333, 0.4423], ["Ga", 0.3333, 0.6667, 0.4423], ["Ga", 0.3333, 0.1667, 0.4423], ["Ga", 0.5, 0.5, 0.4423], ["Ga", 0.6667, 0.8333, 0.4423], ["Ga", 0.5, 0.0, 0.4423], ["Ga", 0.6667, 0.3333, 0.4423], ["Ga", 0.8333, 0.6667, 0.4423], ["Ga", 0.8333, 0.1667, 0.4423], ["N", 0.1667, 0.6667, 0.4299], ["N", 0.3333, 1.0, 0.4299], ["N", 0.1667, 0.1667, 0.4299], ["N", 0.3333, 0.5, 0.4299], ["N", 0.5, 0.8333, 0.4299], ["N", 0.5, 0.3333, 0.4299], ["N", 0.6667, 0.6667, 0.4299], ["N", 0.8333, 1.0, 0.4299], ["N", 0.6667, 0.1667, 0.4299], ["N", 0.8333, 0.5, 0.4299], ["N", 0.0, 0.8333, 0.4299], ["N", 1.0, 0.3333, 0.4299], ["Ga", 0.1667, 0.6667, 0.3921], ["Ga", 0.3333, 1.0, 0.3921], ["Ga", 0.1667, 0.1667, 0.3921], ["Ga", 0.3333, 0.5, 0.3921], ["Ga", 0.5, 0.8333, 0.3921], ["Ga", 0.5, 0.3333, 0.3921], ["Ga", 0.6667, 0.6667, 0.3921], ["Ga", 0.8333, 1.0, 0.3921], ["Ga", 0.6667, 0.1667, 0.3921], ["Ga", 0.8333, 0.5, 0.3921], ["Ga", 0.0, 0.8333, 0.3921], ["Ga", 1.0, 0.3333, 0.3921], ["N", 0.0, 0.5, 0.3797], ["N", 0.1667, 0.8333, 0.3797], ["N", 0.0, 0.0, 0.3797], ["N", 0.1667, 0.3333, 0.3797], ["N", 0.3333, 0.6667, 0.3797], ["N", 0.3333, 0.1667, 0.3797], ["N", 0.5, 0.5, 0.3797], ["N", 0.6667, 0.8333, 0.3797], ["N", 0.5, 0.0, 0.3797], ["N", 0.6667, 0.3333, 0.3797], ["N", 0.8333, 0.6667, 0.3797], ["N", 0.8333, 0.1667, 0.3797], ["Ga", 0.0, 0.5, 0.3418], ["Ga", 0.1667, 0.8333, 0.3418], ["Ga", 0.0, 0.0, 0.3418], ["Ga", 0.1667, 0.3333, 0.3418], ["Ga", 0.3333, 0.6667, 0.3418], ["Ga", 0.3333, 0.1667, 0.3418], ["Ga", 0.5, 0.5, 0.3418], ["Ga", 0.6667, 0.8333, 0.3418], ["Ga", 0.5, 0.0, 0.3418], ["Ga", 0.6667, 0.3333, 0.3418], ["Ga", 0.8333, 0.6667, 0.3418], ["Ga", 0.8333, 0.1667, 0.3418], ["N", 0.1667, 0.6667, 0.3294], ["N", 0.3333, 1.0, 0.3294], ["N", 0.1667, 0.1667, 0.3294], ["N", 0.3333, 0.5, 0.3294], ["N", 0.5, 0.8333, 0.3294], ["N", 0.5, 0.3333, 0.3294], ["N", 0.6667, 0.6667, 0.3294], ["N", 0.8333, 1.0, 0.3294], ["N", 0.6667, 0.1667, 0.3294], ["N", 0.8333, 0.5, 0.3294], ["N", 0.0, 0.8333, 0.3294], ["N", 1.0, 0.3333, 0.3294], ["H", 0.3333, 1.0, 0.3097], ["H", 0.1667, 0.1667, 0.3097], ["H", 0.3333, 0.5, 0.3097], ["H", 0.5, 0.8333, 0.3097], ["H", 0.6667, 0.6667, 0.3097], ["H", 0.6667, 0.1667, 0.3097], ["H", 0.8333, 0.5, 0.3097], ["H", 0.0, 0.8333, 0.3097], ["H", 1.0, 0.3333, 0.3097], ["Ga", 0.0007, 0.5005, 0.9991], ["Ga", 0.1673, 0.8352, 0.0001], ["Ga", 0.0018, 0.002, 0.9999], ["Ga", 0.1643, 0.3343, 0.9993], ["Ga", 0.3326, 0.6679, 0.9988], ["Ga", 0.3352, 0.1689, 0.0012], ["Ga", 0.4996, 0.4995, 0.0017], ["Ga", 0.6676, 0.8346, 0.001], ["Ga", 0.5004, 0.9992, 0.9984], ["Ga", 0.6679, 0.3323, 0.0021], ["Ga", 0.8323, 0.6656, 0.9985], ["Ga", 0.833, 0.163, 1.0], ["N", 0.1662, 0.6674, 0.0118], ["N", 0.3353, 0.0014, 0.0122], ["N", 0.1684, 0.1691, 0.0125], ["N", 0.3316, 0.5012, 0.0118], ["N", 0.4989, 0.8329, 0.0121], ["N", 0.5009, 0.333, 0.0138], ["N", 0.6672, 0.6673, 0.0123], ["N", 0.835, 0.9991, 0.0131], ["N", 0.6661, 0.1632, 0.0122], ["N", 0.8353, 0.5009, 0.0121], ["N", 0.9994, 0.8333, 0.0117], ["N", 0.998, 0.3332, 0.0123], ["Ga", 0.1667, 0.6666, 0.0498], ["Ga", 0.3341, 0.0001, 0.05], ["Ga", 0.1668, 0.1672, 0.0501], ["Ga", 0.3326, 0.5003, 0.0498], ["Ga", 0.4995, 0.8333, 0.0498], ["Ga", 0.4999, 0.333, 0.0509], ["Ga", 0.6674, 0.6671, 0.0501], ["Ga", 0.8339, 0.0002, 0.0504], ["Ga", 0.6664, 0.1653, 0.05], ["Ga", 0.8344, 0.5008, 0.05], ["Ga", 0.9998, 0.8333, 0.0497], ["Ga", 0.9997, 0.3334, 0.0499], ["N", 0.0, 0.5, 0.0626], ["N", 0.1667, 0.8333, 0.0626], ["N", 0.0, 0.0, 0.0626], ["N", 0.1667, 0.3333, 0.0626], ["N", 0.3333, 0.6667, 0.0626], ["N", 0.3333, 0.1667, 0.0626], ["N", 0.5, 0.5, 0.0626], ["N", 0.6667, 0.8333, 0.0626], ["N", 0.5, 0.0, 0.0626], ["N", 0.6667, 0.3333, 0.0626], ["N", 0.8333, 0.6667, 0.0626], ["N", 0.8333, 0.1667, 0.0626], ["Ga", 0.0, 0.5, 0.1005], ["Ga", 0.1667, 0.8333, 0.1005], ["Ga", 0.0, 0.0, 0.1005], ["Ga", 0.1667, 0.3333, 0.1005], ["Ga", 0.3333, 0.6667, 0.1005], ["Ga", 0.3333, 0.1667, 0.1005], ["Ga", 0.5, 0.5, 0.1005], ["Ga", 0.6667, 0.8333, 0.1005], ["Ga", 0.5, 0.0, 0.1005], ["Ga", 0.6667, 0.3333, 0.1005], ["Ga", 0.8333, 0.6667, 0.1005], ["Ga", 0.8333, 0.1667, 0.1005], ["N", 0.1667, 0.6667, 0.1129], ["N", 0.3333, 1.0, 0.1129], ["N", 0.1667, 0.1667, 0.1129], ["N", 0.3333, 0.5, 0.1129], ["N", 0.5, 0.8333, 0.1129], ["N", 0.5, 0.3333, 0.1129], ["N", 0.6667, 0.6667, 0.1129], ["N", 0.8333, 1.0, 0.1129], ["N", 0.6667, 0.1667, 0.1129], ["N", 0.8333, 0.5, 0.1129], ["N", 0.0, 0.8333, 0.1129], ["N", 1.0, 0.3333, 0.1129], ["Ga", 0.1667, 0.6667, 0.1507], ["Ga", 0.3333, 1.0, 0.1507], ["Ga", 0.1667, 0.1667, 0.1507], ["Ga", 0.3333, 0.5, 0.1507], ["Ga", 0.5, 0.8333, 0.1507], ["Ga", 0.5, 0.3333, 0.1507], ["Ga", 0.6667, 0.6667, 0.1507], ["Ga", 0.8333, 1.0, 0.1507], ["Ga", 0.6667, 0.1667, 0.1507], ["Ga", 0.8333, 0.5, 0.1507], ["Ga", 0.0, 0.8333, 0.1507], ["Ga", 1.0, 0.3333, 0.1507], ["N", 0.0, 0.5, 0.1631], ["N", 0.1667, 0.8333, 0.1631], ["N", 0.0, 0.0, 0.1631], ["N", 0.1667, 0.3333, 0.1631], ["N", 0.3333, 0.6667, 0.1631], ["N", 0.3333, 0.1667, 0.1631], ["N", 0.5, 0.5, 0.1631], ["N", 0.6667, 0.8333, 0.1631], ["N", 0.5, 0.0, 0.1631], ["N", 0.6667, 0.3333, 0.1631], ["N", 0.8333, 0.6667, 0.1631], ["N", 0.8333, 0.1667, 0.1631], ["Ga", 0.0, 0.5, 0.201], ["Ga", 0.1667, 0.8333, 0.201], ["Ga", 0.0, 0.0, 0.201], ["Ga", 0.1667, 0.3333, 0.201], ["Ga", 0.3333, 0.6667, 0.201], ["Ga", 0.3333, 0.1667, 0.201], ["Ga", 0.5, 0.5, 0.201], ["Ga", 0.6667, 0.8333, 0.201], ["Ga", 0.5, 0.0, 0.201], ["Ga", 0.6667, 0.3333, 0.201], ["Ga", 0.8333, 0.6667, 0.201], ["Ga", 0.8333, 0.1667, 0.201], ["N", 0.1667, 0.6667, 0.2134], ["N", 0.3333, 1.0, 0.2134], ["N", 0.1667, 0.1667, 0.2134], ["N", 0.3333, 0.5, 0.2134], ["N", 0.5, 0.8333, 0.2134], ["N", 0.5, 0.3333, 0.2134], ["N", 0.6667, 0.6667, 0.2134], ["N", 0.8333, 1.0, 0.2134], ["N", 0.6667, 0.1667, 0.2134], ["N", 0.8333, 0.5, 0.2134], ["N", 0.0, 0.8333, 0.2134], ["N", 1.0, 0.3333, 0.2134], ["H", 0.3333, 1.0, 0.2331], ["H", 0.1667, 0.1667, 0.2331], ["H", 0.3333, 0.5, 0.2331], ["H", 0.5, 0.8333, 0.2331], ["H", 0.6667, 0.6667, 0.2331], ["H", 0.6667, 0.1667, 0.2331], ["H", 0.8333, 0.5, 0.2331], ["H", 0.0, 0.8333, 0.2331], ["H", 1.0, 0.3333, 0.2331], ["Nb", 0.0063, 0.684, 0.7528], ["O", 0.8277, 0.6841, 0.5768], ["O", 0.3392, 0.1732, 0.9641], ["O", 0.123, 0.8081, 0.5782], ["O", 0.9863, 0.7341, 0.6709], ["Nb", 0.4279, 0.4299, 0.6508], ["Nb", 0.432, 0.5446, 0.9104], ["O", 0.3489, 0.3563, 0.9234], ["O", 0.9665, 0.5661, 0.7222], ["O", 0.6223, 0.8179, 0.6276], ["O", 0.4961, 0.5406, 0.876], ["O", 0.3549, 0.6586, 0.912], ["Zr", 0.5013, 0.8304, 0.9397], ["O", 0.6009, 0.0987, 0.8786], ["O", 0.5551, 0.158, 0.6708], ["O", 0.5849, 0.6661, 0.7437], ["Zr", 0.4881, 0.839, 0.5995], ["O", 0.6352, 0.9847, 0.671], ["O", 0.9364, 0.8787, 0.8175], ["O", 0.8938, 0.6983, 0.6215], ["O", 0.8023, 0.2986, 0.9149], ["O", 0.6344, 0.8345, 0.5774], ["O", 0.8451, 0.8884, 0.6648], ["O", 0.007, 0.0243, 0.9645], ["O", 0.823, 0.9728, 0.7436], ["Nb", 0.1771, 0.1738, 0.6031], ["O", 0.3013, 0.2574, 0.6297], ["O", 0.8038, 0.663, 0.8832], ["O", 0.1471, 0.3226, 0.9638], ["O", 0.5908, 0.4773, 0.6268], ["O", 0.8234, 0.4172, 0.6139], ["Nb", 0.3151, 0.9919, 0.9412], ["Zr", 0.3725, 0.9431, 0.7331], ["Nb", 0.2207, 0.5152, 0.5981], ["O", 0.9852, 0.1573, 0.9237], ["Nb", 0.6613, 0.5421, 0.8646], ["O", 0.3564, 0.5121, 0.6225], ["Zr", 0.1657, 0.6401, 0.9348], ["O", 0.4295, 0.1397, 0.724], ["O", 0.5137, 0.9027, 0.7509], ["Nb", 0.5566, 0.2912, 0.7042], ["O", 0.287, 0.1493, 0.5783], ["Nb", 0.6469, 0.8156, 0.6618], ["O", 0.6506, 0.3228, 0.9664], ["O", 0.4527, 0.3258, 0.6766], ["Nb", 0.6459, 0.8433, 0.7547], ["O", 0.0164, 0.4976, 0.9631], ["O", 0.673, 0.8619, 0.9653], ["Nb", 0.4396, 0.9664, 0.6632], ["Nb", 0.9042, 0.288, 0.6121], ["Nb", 0.7655, 0.189, 0.6789], ["O", 0.3355, 0.6819, 0.9628], ["Nb", 0.8277, 0.9841, 0.9405], ["O", 0.8773, 0.1337, 0.6945], ["Zr", 0.841, 0.6678, 0.9265], ["O", 0.8872, 0.3868, 0.6709], ["O", 0.3712, 0.8878, 0.6991], ["O", 0.2825, 0.6915, 0.6189], ["O", 0.0857, 0.4483, 0.6275], ["O", 0.4989, 0.4692, 0.9668], ["Nb", 0.0704, 0.9189, 0.6614], ["O", 0.4851, 0.1758, 0.9227], ["Nb", 0.9304, 0.5552, 0.6869], ["O", 0.6508, 0.463, 0.9198], ["Nb", 0.6352, 0.2399, 0.897], ["O", 0.5753, 0.6155, 0.67], ["Zr", 0.1625, 0.1823, 0.9414], ["O", 0.8012, 0.1835, 0.6391], ["O", 0.228, 0.356, 0.5782], ["O", 0.82, 0.2021, 0.5805], ["O", 0.4716, 0.9622, 0.6291], ["O", 0.3362, 0.8602, 0.9221], ["O", 0.6419, 0.3669, 0.8686], ["O", 0.6795, 0.9683, 0.9208], ["O", 0.6684, 0.8206, 0.7033], ["O", 0.8634, 0.6929, 0.7741], ["O", 0.017, 0.6719, 0.9207], ["O", 0.1075, 0.4607, 0.9182], ["O", 0.5791, 0.6709, 0.9278], ["O", 0.3475, 0.661, 0.5748], ["O", 0.8608, 0.7591, 0.7173], ["O", 0.6817, 0.82, 0.79], ["O", 0.7094, 0.2555, 0.7089], ["Zr", 0.9533, 0.3211, 0.9397], ["O", 0.0801, 0.018, 0.6902], ["Nb", 0.2532, 0.5932, 0.6535], ["O", 0.7393, 0.5045, 0.688], ["O", 0.999, 0.9891, 0.5775], ["Zr", 0.6641, 0.6268, 0.7091], ["O", 0.1874, 0.8539, 0.9642], ["O", 0.8265, 0.6566, 0.9636], ["O", 0.0281, 0.2064, 0.6096], ["O", 0.5713, 0.4289, 0.7258], ["O", 0.0621, 0.6013, 0.7732], ["Nb", 0.7408, 0.519, 0.6055], ["Nb", 0.5302, 0.3508, 0.9465], ["O", 0.1293, 0.6095, 0.6743], ["O", 0.6947, 0.5986, 0.829], ["O", 0.4841, 0.9834, 0.9625], ["Nb", 0.7943, 0.7444, 0.8032], ["O", 0.0549, 0.4773, 0.5781], ["O", 0.2912, 0.4572, 0.669], ["O", 0.1728, 0.8506, 0.745], ["O", 0.1982, 0.0334, 0.923], ["O", 0.653, 0.4136, 0.5755], ["O", 0.8372, 0.1525, 0.9644], ["Nb", 0.9933, 0.833, 0.5955], ["O", 0.4687, 0.9676, 0.5765], ["Zr", 0.8806, 0.9515, 0.7065], ["O", 0.419, 0.7539, 0.6633], ["O", 0.253, 0.9548, 0.6591], ["O", 0.0802, 0.9816, 0.6236], ["O", 0.8648, 0.8608, 0.9233]]}, "structure_after_r2scan": {"lattice_angstrom": [[9.567, 5.524, 0.0], [-9.567, 5.524, 0.0], [0.0, 0.0, 51.69]], "sites_fractional": [["Ga", 0.0076, 0.4986, 0.5433], ["Ga", 0.1665, 0.8319, 0.5424], ["Ga", 0.9967, 0.9978, 0.542], ["Ga", 0.1673, 0.3298, 0.5437], ["Ga", 0.3383, 0.6701, 0.5402], ["Ga", 0.3263, 0.1615, 0.5439], ["Ga", 0.4988, 0.4981, 0.5372], ["Ga", 0.6637, 0.8351, 0.5441], ["Ga", 0.4976, 0.9972, 0.5435], ["Ga", 0.6666, 0.3371, 0.5441], ["Ga", 0.8316, 0.6632, 0.5413], ["Ga", 0.8312, 0.1686, 0.5456], ["N", 0.1687, 0.6674, 0.53], ["N", 0.331, 0.9996, 0.5307], ["N", 0.1634, 0.1646, 0.5302], ["N", 0.3311, 0.4966, 0.5296], ["N", 0.5016, 0.8351, 0.5287], ["N", 0.4954, 0.3285, 0.5307], ["N", 0.6657, 0.6664, 0.5303], ["N", 0.8315, 0.0025, 0.5315], ["N", 0.6652, 0.1692, 0.532], ["N", 0.8387, 0.4988, 0.531], ["N", 0.9982, 0.8314, 0.5298], ["N", 0.0007, 0.3293, 0.531], ["Ga", 0.1663, 0.6669, 0.4924], ["Ga", 0.3333, 0.9999, 0.493], ["Ga", 0.1663, 0.1667, 0.4927], ["Ga", 0.3314, 0.499, 0.4917], ["Ga", 0.5009, 0.8344, 0.4921], ["Ga", 0.4992, 0.3307, 0.4923], ["Ga", 0.6677, 0.6687, 0.4921], ["Ga", 0.833, 0.0012, 0.4934], ["Ga", 0.6668, 0.1667, 0.4937], ["Ga", 0.8346, 0.4994, 0.4929], ["Ga", 0.0004, 0.8337, 0.4924], ["Ga", 0.9996, 0.3319, 0.4932], ["N", 0.0, 0.5, 0.4802], ["N", 0.1667, 0.8333, 0.4802], ["N", 0.0, 0.0, 0.4802], ["N", 0.1667, 0.3333, 0.4802], ["N", 0.3333, 0.6667, 0.4802], ["N", 0.3333, 0.1667, 0.4802], ["N", 0.5, 0.5, 0.4802], ["N", 0.6667, 0.8333, 0.4802], ["N", 0.5, 0.0, 0.4802], ["N", 0.6667, 0.3333, 0.4802], ["N", 0.8333, 0.6667, 0.4802], ["N", 0.8333, 0.1667, 0.4802], ["Ga", 0.0, 0.5, 0.4423], ["Ga", 0.1667, 0.8333, 0.4423], ["Ga", 0.0, 0.0, 0.4423], ["Ga", 0.1667, 0.3333, 0.4423], ["Ga", 0.3333, 0.6667, 0.4423], ["Ga", 0.3333, 0.1667, 0.4423], ["Ga", 0.5, 0.5, 0.4423], ["Ga", 0.6667, 0.8333, 0.4423], ["Ga", 0.5, 0.0, 0.4423], ["Ga", 0.6667, 0.3333, 0.4423], ["Ga", 0.8333, 0.6667, 0.4423], ["Ga", 0.8333, 0.1667, 0.4423], ["N", 0.1667, 0.6667, 0.4299], ["N", 0.3333, 1.0, 0.4299], ["N", 0.1667, 0.1667, 0.4299], ["N", 0.3333, 0.5, 0.4299], ["N", 0.5, 0.8333, 0.4299], ["N", 0.5, 0.3333, 0.4299], ["N", 0.6667, 0.6667, 0.4299], ["N", 0.8333, 1.0, 0.4299], ["N", 0.6667, 0.1667, 0.4299], ["N", 0.8333, 0.5, 0.4299], ["N", 0.0, 0.8333, 0.4299], ["N", 1.0, 0.3333, 0.4299], ["Ga", 0.1667, 0.6667, 0.3921], ["Ga", 0.3333, 1.0, 0.3921], ["Ga", 0.1667, 0.1667, 0.3921], ["Ga", 0.3333, 0.5, 0.3921], ["Ga", 0.5, 0.8333, 0.3921], ["Ga", 0.5, 0.3333, 0.3921], ["Ga", 0.6667, 0.6667, 0.3921], ["Ga", 0.8333, 1.0, 0.3921], ["Ga", 0.6667, 0.1667, 0.3921], ["Ga", 0.8333, 0.5, 0.3921], ["Ga", 0.0, 0.8333, 0.3921], ["Ga", 1.0, 0.3333, 0.3921], ["N", 0.0, 0.5, 0.3797], ["N", 0.1667, 0.8333, 0.3797], ["N", 0.0, 0.0, 0.3797], ["N", 0.1667, 0.3333, 0.3797], ["N", 0.3333, 0.6667, 0.3797], ["N", 0.3333, 0.1667, 0.3797], ["N", 0.5, 0.5, 0.3797], ["N", 0.6667, 0.8333, 0.3797], ["N", 0.5, 0.0, 0.3797], ["N", 0.6667, 0.3333, 0.3797], ["N", 0.8333, 0.6667, 0.3797], ["N", 0.8333, 0.1667, 0.3797], ["Ga", 0.0, 0.5, 0.3418], ["Ga", 0.1667, 0.8333, 0.3418], ["Ga", 0.0, 0.0, 0.3418], ["Ga", 0.1667, 0.3333, 0.3418], ["Ga", 0.3333, 0.6667, 0.3418], ["Ga", 0.3333, 0.1667, 0.3418], ["Ga", 0.5, 0.5, 0.3418], ["Ga", 0.6667, 0.8333, 0.3418], ["Ga", 0.5, 0.0, 0.3418], ["Ga", 0.6667, 0.3333, 0.3418], ["Ga", 0.8333, 0.6667, 0.3418], ["Ga", 0.8333, 0.1667, 0.3418], ["N", 0.1667, 0.6667, 0.3294], ["N", 0.3333, 1.0, 0.3294], ["N", 0.1667, 0.1667, 0.3294], ["N", 0.3333, 0.5, 0.3294], ["N", 0.5, 0.8333, 0.3294], ["N", 0.5, 0.3333, 0.3294], ["N", 0.6667, 0.6667, 0.3294], ["N", 0.8333, 1.0, 0.3294], ["N", 0.6667, 0.1667, 0.3294], ["N", 0.8333, 0.5, 0.3294], ["N", 0.0, 0.8333, 0.3294], ["N", 1.0, 0.3333, 0.3294], ["H", 0.3333, 1.0, 0.3097], ["H", 0.1667, 0.1667, 0.3097], ["H", 0.3333, 0.5, 0.3097], ["H", 0.5, 0.8333, 0.3097], ["H", 0.6667, 0.6667, 0.3097], ["H", 0.6667, 0.1667, 0.3097], ["H", 0.8333, 0.5, 0.3097], ["H", 0.0, 0.8333, 0.3097], ["H", 1.0, 0.3333, 0.3097], ["Ga", 0.0028, 0.5019, 0.9987], ["Ga", 0.1682, 0.8354, 0.9998], ["Ga", 0.0013, 0.0022, 0.0002], ["Ga", 0.1652, 0.3343, 0.0002], ["Ga", 0.334, 0.6697, 0.9987], ["Ga", 0.3362, 0.17, 0.0019], ["Ga", 0.5005, 0.5008, 0.0024], ["Ga", 0.6685, 0.8361, 0.0007], ["Ga", 0.5018, 0.0004, 0.9987], ["Ga", 0.6674, 0.3332, 0.002], ["Ga", 0.8338, 0.6664, 0.9982], ["Ga", 0.8347, 0.1661, 0.9996], ["N", 0.1674, 0.6683, 0.0118], ["N", 0.3358, 0.0016, 0.0123], ["N", 0.1684, 0.1686, 0.0128], ["N", 0.3324, 0.5028, 0.012], ["N", 0.5002, 0.834, 0.0122], ["N", 0.5013, 0.3341, 0.0142], ["N", 0.6695, 0.6694, 0.0122], ["N", 0.8352, 0.0013, 0.0129], ["N", 0.6676, 0.1649, 0.0122], ["N", 0.8366, 0.5017, 0.0118], ["N", 0.0006, 0.8338, 0.0116], ["N", 0.999, 0.335, 0.0123], ["Ga", 0.1667, 0.6666, 0.0497], ["Ga", 0.334, 0.9999, 0.05], ["Ga", 0.1666, 0.1669, 0.0503], ["Ga", 0.3326, 0.5007, 0.05], ["Ga", 0.4997, 0.8334, 0.0498], ["Ga", 0.5, 0.3331, 0.0512], ["Ga", 0.668, 0.6677, 0.05], ["Ga", 0.8337, 0.0005, 0.0503], ["Ga", 0.6666, 0.1655, 0.0499], ["Ga", 0.8347, 0.501, 0.0497], ["Ga", 1.0, 0.8332, 0.0496], ["Ga", 0.9995, 0.3337, 0.0499], ["N", 0.0, 0.5, 0.0626], ["N", 0.1667, 0.8333, 0.0626], ["N", 0.0, 0.0, 0.0626], ["N", 0.1667, 0.3333, 0.0626], ["N", 0.3333, 0.6667, 0.0626], ["N", 0.3333, 0.1667, 0.0626], ["N", 0.5, 0.5, 0.0626], ["N", 0.6667, 0.8333, 0.0626], ["N", 0.5, 0.0, 0.0626], ["N", 0.6667, 0.3333, 0.0626], ["N", 0.8333, 0.6667, 0.0626], ["N", 0.8333, 0.1667, 0.0626], ["Ga", 0.0, 0.5, 0.1005], ["Ga", 0.1667, 0.8333, 0.1005], ["Ga", 0.0, 0.0, 0.1005], ["Ga", 0.1667, 0.3333, 0.1005], ["Ga", 0.3333, 0.6667, 0.1005], ["Ga", 0.3333, 0.1667, 0.1005], ["Ga", 0.5, 0.5, 0.1005], ["Ga", 0.6667, 0.8333, 0.1005], ["Ga", 0.5, 0.0, 0.1005], ["Ga", 0.6667, 0.3333, 0.1005], ["Ga", 0.8333, 0.6667, 0.1005], ["Ga", 0.8333, 0.1667, 0.1005], ["N", 0.1667, 0.6667, 0.1129], ["N", 0.3333, 1.0, 0.1129], ["N", 0.1667, 0.1667, 0.1129], ["N", 0.3333, 0.5, 0.1129], ["N", 0.5, 0.8333, 0.1129], ["N", 0.5, 0.3333, 0.1129], ["N", 0.6667, 0.6667, 0.1129], ["N", 0.8333, 1.0, 0.1129], ["N", 0.6667, 0.1667, 0.1129], ["N", 0.8333, 0.5, 0.1129], ["N", 0.0, 0.8333, 0.1129], ["N", 1.0, 0.3333, 0.1129], ["Ga", 0.1667, 0.6667, 0.1507], ["Ga", 0.3333, 1.0, 0.1507], ["Ga", 0.1667, 0.1667, 0.1507], ["Ga", 0.3333, 0.5, 0.1507], ["Ga", 0.5, 0.8333, 0.1507], ["Ga", 0.5, 0.3333, 0.1507], ["Ga", 0.6667, 0.6667, 0.1507], ["Ga", 0.8333, 1.0, 0.1507], ["Ga", 0.6667, 0.1667, 0.1507], ["Ga", 0.8333, 0.5, 0.1507], ["Ga", 0.0, 0.8333, 0.1507], ["Ga", 1.0, 0.3333, 0.1507], ["N", 0.0, 0.5, 0.1631], ["N", 0.1667, 0.8333, 0.1631], ["N", 0.0, 0.0, 0.1631], ["N", 0.1667, 0.3333, 0.1631], ["N", 0.3333, 0.6667, 0.1631], ["N", 0.3333, 0.1667, 0.1631], ["N", 0.5, 0.5, 0.1631], ["N", 0.6667, 0.8333, 0.1631], ["N", 0.5, 0.0, 0.1631], ["N", 0.6667, 0.3333, 0.1631], ["N", 0.8333, 0.6667, 0.1631], ["N", 0.8333, 0.1667, 0.1631], ["Ga", 0.0, 0.5, 0.201], ["Ga", 0.1667, 0.8333, 0.201], ["Ga", 0.0, 0.0, 0.201], ["Ga", 0.1667, 0.3333, 0.201], ["Ga", 0.3333, 0.6667, 0.201], ["Ga", 0.3333, 0.1667, 0.201], ["Ga", 0.5, 0.5, 0.201], ["Ga", 0.6667, 0.8333, 0.201], ["Ga", 0.5, 0.0, 0.201], ["Ga", 0.6667, 0.3333, 0.201], ["Ga", 0.8333, 0.6667, 0.201], ["Ga", 0.8333, 0.1667, 0.201], ["N", 0.1667, 0.6667, 0.2134], ["N", 0.3333, 1.0, 0.2134], ["N", 0.1667, 0.1667, 0.2134], ["N", 0.3333, 0.5, 0.2134], ["N", 0.5, 0.8333, 0.2134], ["N", 0.5, 0.3333, 0.2134], ["N", 0.6667, 0.6667, 0.2134], ["N", 0.8333, 1.0, 0.2134], ["N", 0.6667, 0.1667, 0.2134], ["N", 0.8333, 0.5, 0.2134], ["N", 0.0, 0.8333, 0.2134], ["N", 1.0, 0.3333, 0.2134], ["H", 0.3333, 1.0, 0.2331], ["H", 0.1667, 0.1667, 0.2331], ["H", 0.3333, 0.5, 0.2331], ["H", 0.5, 0.8333, 0.2331], ["H", 0.6667, 0.6667, 0.2331], ["H", 0.6667, 0.1667, 0.2331], ["H", 0.8333, 0.5, 0.2331], ["H", 0.0, 0.8333, 0.2331], ["H", 1.0, 0.3333, 0.2331], ["Nb", 0.9955, 0.6651, 0.7541], ["O", 0.8299, 0.6724, 0.5772], ["O", 0.3381, 0.1741, 0.9652], ["O", 0.1302, 0.8067, 0.578], ["O", 0.9815, 0.709, 0.672], ["Nb", 0.4281, 0.417, 0.6499], ["Nb", 0.3828, 0.5317, 0.911], ["O", 0.345, 0.3491, 0.925], ["O", 0.9628, 0.5456, 0.7233], ["O", 0.622, 0.8036, 0.6287], ["O", 0.4704, 0.5269, 0.8789], ["O", 0.3514, 0.6856, 0.9096], ["Zr", 0.5027, 0.8343, 0.9383], ["O", 0.6132, 0.1085, 0.8809], ["O", 0.5473, 0.135, 0.6713], ["O", 0.5777, 0.6365, 0.7428], ["Zr", 0.4924, 0.8294, 0.5996], ["O", 0.6262, 0.9605, 0.6734], ["O", 0.911, 0.871, 0.8175], ["O", 0.9048, 0.689, 0.622], ["O", 0.8213, 0.3138, 0.9152], ["O", 0.6447, 0.8334, 0.5781], ["O", 0.8428, 0.8642, 0.6656], ["O", 0.0022, 0.0201, 0.9648], ["O", 0.8286, 0.953, 0.7437], ["Nb", 0.1698, 0.1596, 0.6039], ["O", 0.2958, 0.2444, 0.6302], ["O", 0.7827, 0.6639, 0.8843], ["O", 0.1462, 0.3165, 0.9651], ["O", 0.5963, 0.4699, 0.6269], ["O", 0.8253, 0.4031, 0.6164], ["Nb", 0.3219, 0.0005, 0.9425], ["Zr", 0.3621, 0.9206, 0.7329], ["Nb", 0.2126, 0.5127, 0.5977], ["O", 0.9888, 0.1562, 0.9238], ["Nb", 0.6395, 0.5396, 0.866], ["O", 0.3537, 0.5024, 0.6234], ["Zr", 0.1789, 0.6544, 0.9345], ["O", 0.421, 0.1184, 0.7237], ["O", 0.5087, 0.8808, 0.7477], ["Nb", 0.5492, 0.2673, 0.7036], ["O", 0.2872, 0.1497, 0.5786], ["Nb", 0.6464, 0.7995, 0.6626], ["O", 0.6424, 0.3233, 0.9669], ["O", 0.4529, 0.3113, 0.6755], ["Nb", 0.6408, 0.8207, 0.7505], ["O", 0.0256, 0.5015, 0.9625], ["O", 0.6749, 0.8639, 0.9651], ["Nb", 0.431, 0.9435, 0.6636], ["Nb", 0.8977, 0.2642, 0.6144], ["Nb", 0.7594, 0.1645, 0.6804], ["O", 0.3375, 0.6895, 0.9629], ["Nb", 0.8301, 0.9839, 0.9405], ["O", 0.8739, 0.1094, 0.695], ["Zr", 0.8459, 0.6646, 0.9259], ["O", 0.886, 0.3594, 0.6727], ["O", 0.353, 0.8616, 0.6988], ["O", 0.2775, 0.6785, 0.6196], ["O", 0.0802, 0.4273, 0.6269], ["O", 0.5017, 0.4738, 0.9677], ["Nb", 0.0617, 0.8905, 0.6608], ["O", 0.4917, 0.1819, 0.9235], ["Nb", 0.9291, 0.531, 0.6881], ["O", 0.6614, 0.4664, 0.9211], ["Nb", 0.6473, 0.2519, 0.8985], ["O", 0.5733, 0.6002, 0.6708], ["Zr", 0.1645, 0.1804, 0.9418], ["O", 0.7848, 0.1555, 0.6399], ["O", 0.2018, 0.3397, 0.5798], ["O", 0.8289, 0.1983, 0.581], ["O", 0.4736, 0.9447, 0.6299], ["O", 0.3419, 0.8745, 0.9224], ["O", 0.6376, 0.3721, 0.8707], ["O", 0.6815, 0.9701, 0.9208], ["O", 0.6712, 0.8044, 0.7052], ["O", 0.8574, 0.6798, 0.7755], ["O", 0.0201, 0.6628, 0.9192], ["O", 0.158, 0.4623, 0.9216], ["O", 0.5321, 0.6478, 0.9296], ["O", 0.3564, 0.6533, 0.5752], ["O", 0.8583, 0.7349, 0.7184], ["O", 0.6657, 0.8006, 0.7864], ["O", 0.7004, 0.2276, 0.7099], ["Zr", 0.97, 0.3263, 0.9398], ["O", 0.0805, 0.9912, 0.6899], ["Nb", 0.2535, 0.5733, 0.654], ["O", 0.7374, 0.4785, 0.6885], ["O", 0.9997, 0.981, 0.5779], ["Zr", 0.6616, 0.603, 0.7092], ["O", 0.1896, 0.8499, 0.964], ["O", 0.8354, 0.6588, 0.9632], ["O", 0.015, 0.177, 0.6138], ["O", 0.5638, 0.4042, 0.7253], ["O", 0.044, 0.5793, 0.7751], ["Nb", 0.7477, 0.5068, 0.6063], ["Nb", 0.5282, 0.3576, 0.9462], ["O", 0.1246, 0.5829, 0.6746], ["O", 0.6751, 0.5977, 0.8307], ["O", 0.487, 0.9879, 0.963], ["Nb", 0.7759, 0.7315, 0.8029], ["O", 0.0626, 0.4951, 0.5772], ["O", 0.2928, 0.4409, 0.6699], ["O", 0.1673, 0.8292, 0.747], ["O", 0.1983, 0.0324, 0.924], ["O", 0.6597, 0.3985, 0.5768], ["O", 0.8441, 0.1633, 0.9639], ["Nb", 0.995, 0.8224, 0.5953], ["O", 0.4723, 0.9601, 0.5773], ["Zr", 0.886, 0.9324, 0.7076], ["O", 0.4151, 0.7346, 0.6641], ["O", 0.244, 0.9249, 0.6579], ["O", 0.0816, 0.9669, 0.6234], ["O", 0.8581, 0.8541, 0.9241]]}, "definitions": "The barrier for holes is the channel's valence edge less the insulator's, and that for electrons is the insulator's conduction edge less the channel's. By our own rule, the glass's valence edge passes over one filled level for every 20 anions, which in oxides usually puts it 0.2 to 0.7 eV under the highest, and with nitrogen can put it further. Its conduction edge passes over up to as many empty levels that are spread over fewer than ten atoms.", "run_times": ["r²SCAN and HSE06 on the channel's crystal (4 atoms): 11 s on 16 vCPUs (Intel Xeon).", "melt, quench and vibrations of the glass with PET-MAD, 6 runs (97 atoms): 950 to 1,126 s each on 4 vCPUs (Intel Xeon).", "r²SCAN relaxation of the glass in the DFT code, 6 runs (97 atoms): 210 to 1,498 s each on 16 vCPUs (AMD EPYC, Intel Xeon).", "levels of the glass in the DFT code, once with HSE06 and twice with dielectric-dependent PBE0, 6 runs (97 atoms): 181 to 534 s each on 16 vCPUs (AMD EPYC, Intel Xeon).", "melt and quench of the insulator on the channel with PET-MAD, 10 runs (281 atoms): 799 to 6,387 s each on 16 vCPUs (AMD EPYC, Intel Xeon).", "r²SCAN relaxation of the stack in the DFT code, 10 runs (371 atoms): 450 to 1,411 s each on 16 vCPUs (AMD EPYC, Intel Xeon)."]}